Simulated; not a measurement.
{"formula": "TaCuSi", "space_group": "Imma", "property": "electric field gradients and quadrupole couplings", "method": {"name": "r²SCAN", "program": "dft", "known_error": "In our tests on 74 crystals, 83 quadrupole couplings of various elements lay typically 10% from the measured ones, and within 25% four times in five, though small ones can be far off."}, "notes": ["The gradients are for atoms at rest. Vzz is the tensor's principal value of largest size. A coupling is the size of eQVzz/h, for the isotope's tabulated quadrupole moment Q (Stone, IAEA, INDC(NDS)-0833, 2021).", "Spin–orbit coupling is left out, which can move the gradients at and beside Ta. In our tests it moved some heavy elements' by next to nothing, and Bi's in Bi₂Se₃ by over half."], "caution": "Some of these results are doubtful; see the notes after them.", "structure": {"cell": {"a": 4.787, "b": 4.947, "c": 6.764}, "sites": [["Ta", "4e", 0, 0.25, 0.6292], ["Cu", "4c", 0.25, 0.25, 0.25], ["Si", "4a", 0, 0, 0]], "relaxed_in": "r²SCAN", "starting_structure": "a calculated one from the Alexandria database"}, "values": {"sites": {"Ta": {"Vzz_1e21_V_per_m2": 7.31, "asymmetry": 0.36, "isotope": "181Ta", "quadrupole_coupling_size_MHz": 560, "highest_NQR_line_MHz": 118}, "Cu": {"Vzz_1e21_V_per_m2": -5.55, "asymmetry": 0.36, "Vzz_axis": "at 29° to its shortest bond (to Cu)", "isotope": "63Cu", "quadrupole_coupling_size_MHz": 29.5, "highest_NQR_line_MHz": 15.1}, "Si": {"Vzz_1e21_V_per_m2": 2.35, "asymmetry": 0.11}}}, "ground_state": {"method": "r²SCAN", "program": "dft", "energy_above_hull_meV_per_atom": 33, "magnetic_order": "none"}, "notes_on_the_results": {"notes": ["By Löwdin's projections, Cu's d orbitals hold 9.65 electrons, and dxy + dx²−y² − (dxz + dyz)/2 − dz² is −0.06, with z along the axis of Vzz. These counts move charge from anions to cations, so they compare only between sites with like neighbours, and to about 0.03 electron. A positive imbalance makes Vzz more positive, but uneven p orbitals, which aren't counted, often outweigh it.", "At Ta and Si, a coarser mesh of k-points may change the gradient by up to a quarter, or by 0.04 × 10²¹ V/m² where it is small.", "The remaining notes are on the crystal's structure and ground state.", "Another structure of this formula, one from OQMD in space group Pnma, lies 18 meV per atom below the crystal."]}, "run_times": {"this_property": ["r²SCAN single point with electric field gradients (6 atoms, 17×17×17 k-mesh): 39 s on 16 vCPUs (Intel Xeon).", "r²SCAN single point with electric field gradients (6 atoms, 13×13×13 k-mesh): 45 s on 4 vCPUs (Intel Xeon).", "r²SCAN single point (6 atoms, 1,152 k-points): 35 s on 4 vCPUs (Intel Xeon).", "Together these used 16 vCPU-minutes."]}}